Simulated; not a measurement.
{"material": "RuAl(110) on SrF₂(110) (fluorite structure)", "family": "metal films on oxides and halides", "design": {"metal": "RuAl(110)", "substrate": "SrF2(110)"}, "interface": "RuAl(110) on SrF₂(110) (fluorite structure)", "metal_structure": "caesium chloride", "model": "A clean film on a clean face, at 0 K. It is strained to a common cell with at least six of its atoms to a layer, and never to a smaller one or a multiple of that, even where the two lattices match, so it usually meets the face at many different sites. The work of adhesion is the work to part them, or twice the metal's surface energy if that is less. The contact angle follows from it by the Young–Dupré equation.", "method": "r²SCAN+rVV10 with PAW at 450 eV, in the DFT code. The learned potential PET-MAD searched for the face's reconstruction and the film's placing, and DFT relaxed the lowest that it found, with the ceramic's lower half held and the film's outer layers rigid. There is no dipole correction. Each material's crystal and surface energy, and an insulator's band edges, were calculated once beforehand, and aren't among this design's timed runs.", "check_against_measurements": {"summary": "The work of adhesion was compared with published wetting, mostly read at second hand (Harding 1970, Ogino 1973, Li 1992, Gladkikh 2015, and others). Nearly all is of liquid drops, whose works were divided by 0.78, the median ratio of the liquids' measured tensions to the calculated surface energies. On 46 pairs, changes were 0.73 J/m² off, against 0.84 for predicting none, but changes of substrate alone were no better than predicting none, and Fe, Co and Ni on silica came out about 1 J/m² too low. So the least change is supported only for a change of metal. A single contact angle, fitted to all pairs, does better, at 0.60. Pairs that reacted in the laboratory were left out, though some are allowed here, such as Ti on MgO. The angle was not scored, and the height and the barrier are unchecked. Three pairs that were found later, on Y₂O₃ and BaTiO₃, were missed by 0.4 to 0.6 J/m², and leave those figures nearly as they are. Only 16 of the listed crystals were compared, so the rest are unchecked, as are films of Sb, Bi and compounds.", "properties": {"work of adhesion": {"bar": "missed, with an error in a change of 0.73 J/m² where at most 0.45 was allowed, and 73% of signs right where 80% were needed", "least_change_taken_as_resolved": "0.8 J/m²"}}, "failed": {"a work of adhesion's change between two substrates": "an error in a change of 0.68 J/m², against a bar of 0.45 and 0.60 for predicting no change"}}, "known_limit": "The work to part is the strained film's, while the metal's surface energy is the unstrained one. The contact angle, the cap on the work of adhesion and any interface energy therefore mix the two, and may be biased where the strain changes the film's area by over 5%, as it does in this cell. The size of that bias wasn't calculated.", "warnings": ["The film is perfectly ordered, and none of its elements is let gather at a face. Its contact angle is only formal."], "work_of_adhesion_J_per_m2": 0.54, "work_to_part_J_per_m2": 0.54, "work_to_part_before_sides_relax_J_per_m2": 0.96, "work_to_part_by_PET_MAD_J_per_m2": 0.36, "contact_angle_degrees": 143, "metal_surface_energy_J_per_m2": 2.7, "ceramic_surface_energy_mean_of_both_faces_J_per_m2": 0.75, "first_layer_above_highest_ceramic_atom_angstrom": 2.34, "first_layer_to_nearest_ceramic_atom": {"Al–F": {"least_angstrom": 1.87, "mean_angstrom": 3.06}, "Al–Sr": {"least_angstrom": 3.29, "mean_angstrom": 3.58}, "Ru–F": {"least_angstrom": 3.17, "mean_angstrom": 3.35}, "Ru–Sr": {"least_angstrom": 3.12, "mean_angstrom": 3.67}}, "in_the_top_angstrom_of_a_cell_of_the_bare_face": "2 F and 1 Sr", "area_angstrom2": 70.5, "film_principal_strains": [-0.0321, -0.0321], "angle_as_laid_between_film_shortest_in_plane_bond_and_face_shortest_repeat_degrees": 35.3, "k_mesh": [4, 3, 1], "electron_barrier_with_HSE06_edges_eV": 3.4, "ceramic_HSE06_gap_on_its_mesh_eV": 9.11, "barrier_range_over_the_middle_atoms_eV": 0.5, "barrier_definition": "The bulk's HSE06 conduction edge, lined up on the electrostatic potential at the slab's middle atoms, less the slab's r²SCAN+rVV10 Fermi level. The range is the span of those atoms' line-ups. That span is between single sites of a thin, relaxed slab, and isn't the mean's error. In 173 test designs the innermost atoms alone moved the mean by at most about 0.25 eV.", "bulk_HSE06_and_r2SCAN_edges_seconds_on_16_CPUs": 8, "crystals": ["RuAl is indexed in Pm-3m, with a = 2.977 Å, as DFT relaxed it. It started from the Crystallography Open Database's entry 1527371, which PET-MAD relaxed first."], "structure_relaxed_by_PET_MAD": {"cell_angstrom": [[4.075, 5.763, 0.0], [-8.151, 5.763, 0.0], [0.0, 0.0, 28.51]], "elements": ["F", "F", "F", "Sr", "Sr", "Sr", "F", "F", "F", "F", "F", "F", "Sr", "Sr", "Sr", "F", "F", "F", "F", "F", "F", "Sr", "Sr", "Sr", "F", "F", "F", "F", "F", "F", "Sr", "Sr", "Sr", "F", "F", "F", "F", "F", "F", "Sr", "Sr", "Sr", "F", "F", "F", "Al", "Al", "Al", "Al", "Al", "Al", "Ru", "Ru", "Ru", "Ru", "Ru", "Ru", "Al", "Al", "Al", "Al", "Al", "Al", "Ru", "Ru", "Ru", "Ru", "Ru", "Ru", "Al", "Al", "Al", "Al", "Al", "Al", "Ru", "Ru", "Ru", "Ru", "Ru", "Ru", "Al", "Al", "Al", "Al", "Al", "Al", "Ru", "Ru", "Ru", "Ru", "Ru", "Ru"], "positions_angstrom": [[-6.113, 4.409, 5.5], [2.038, 4.409, 5.5], [-2.037, 4.409, 5.5], [-4.076, 5.767, 5.627], [-0.001, 0.003, 5.627], [-0.001, 5.767, 5.627], [-2.037, 7.124, 5.502], [-6.112, 7.124, 5.502], [2.038, 7.124, 5.502], [-4.076, 7.207, 7.546], [-0.001, 1.444, 7.546], [-0.001, 7.207, 7.546], [-2.04, 8.648, 7.472], [2.035, 2.885, 7.472], [-2.04, 2.885, 7.472], [-4.076, 10.085, 7.543], [-0.001, 4.322, 7.543], [-4.076, 4.322, 7.543], [-6.113, 4.322, 9.581], [2.038, 4.322, 9.581], [-2.038, 4.322, 9.581], [-4.075, 5.763, 9.581], [0.0, 0.0, 9.581], [0.0, 5.763, 9.581], [-2.038, 7.204, 9.581], [-6.113, 7.204, 9.581], [-2.038, 1.441, 9.581], [-4.04, 7.216, 11.588], [-0.114, 1.438, 11.699], [0.072, 7.191, 11.688], [-2.015, 8.594, 11.616], [2.038, 2.877, 11.641], [-2.056, 2.928, 11.607], [-3.96, 10.074, 11.695], [-0.025, 4.303, 11.584], [-4.145, 4.33, 11.679], [-6.053, 4.305, 14.259], [2.02, 4.47, 13.516], [-2.04, 4.328, 13.633], [-4.006, 5.837, 13.592], [4.083, 5.749, 13.643], [-0.063, 5.677, 13.592], [-2.03, 7.193, 13.671], [-6.091, 7.038, 13.516], [2.018, 7.182, 14.279], [-2.03, 10.002, 16.125], [-6.074, 12.963, 16.146], [-4.711, 9.039, 16.629], [-7.445, 16.75, 16.748], [-8.777, 11.964, 16.757], [-3.362, 13.905, 16.631], [-1.357, 12.392, 16.639], [-5.402, 15.348, 16.593], [-4.051, 11.478, 16.718], [-2.668, 7.602, 16.574], [-8.124, 14.365, 16.669], [-6.718, 10.55, 16.629], [-2.684, 11.963, 18.795], [-6.755, 14.844, 18.754], [-5.395, 10.982, 18.798], [0.039, 12.916, 18.742], [-9.474, 13.867, 18.755], [-4.037, 15.797, 18.745], [-0.676, 10.506, 18.762], [-4.738, 13.398, 18.728], [-3.338, 9.55, 18.724], [-6.076, 17.238, 18.806], [-7.4, 12.443, 18.763], [-2.001, 14.355, 18.773], [-2.001, 10.032, 20.905], [-6.076, 12.914, 20.905], [-4.718, 9.072, 20.905], [-7.435, 16.756, 20.905], [-8.793, 11.953, 20.905], [-3.359, 13.874, 20.905], [-1.322, 12.434, 20.905], [-5.397, 15.315, 20.905], [-4.038, 11.473, 20.905], [-2.68, 7.631, 20.905], [-8.114, 14.355, 20.905], [-6.755, 10.512, 20.905], [-2.68, 11.953, 23.01], [-6.755, 14.835, 23.01], [-5.397, 10.993, 23.01], [0.037, 12.914, 23.01], [-9.472, 13.874, 23.01], [-4.039, 15.796, 23.01], [-0.642, 10.512, 23.01], [-4.718, 13.394, 23.01], [-3.359, 9.552, 23.01], [-6.076, 17.236, 23.01], [-7.435, 12.434, 23.01], [-2.001, 14.355, 23.01]]}, "structure_relaxed_by_DFT": {"cell_angstrom": [[4.075, 5.763, 0.0], [-8.151, 5.763, 0.0], [0.0, 0.0, 28.51]], "elements": ["F", "F", "F", "Sr", "Sr", "Sr", "F", "F", "F", "F", "F", "F", "Sr", "Sr", "Sr", "F", "F", "F", "F", "F", "F", "Sr", "Sr", "Sr", "F", "F", "F", "F", "F", "F", "Sr", "Sr", "Sr", "F", "F", "F", "F", "F", "F", "Sr", "Sr", "Sr", "F", "F", "F", "Al", "Al", "Al", "Al", "Al", "Al", "Ru", "Ru", "Ru", "Ru", "Ru", "Ru", "Al", "Al", "Al", "Al", "Al", "Al", "Ru", "Ru", "Ru", "Ru", "Ru", "Ru", "Al", "Al", "Al", "Al", "Al", "Al", "Ru", "Ru", "Ru", "Ru", "Ru", "Ru", "Al", "Al", "Al", "Al", "Al", "Al", "Ru", "Ru", "Ru", "Ru", "Ru", "Ru"], "positions_angstrom": [[-6.113, 4.409, 5.5], [2.038, 4.409, 5.5], [-2.037, 4.409, 5.5], [-4.076, 5.767, 5.627], [-0.001, 0.003, 5.627], [-0.001, 5.767, 5.627], [-2.037, 7.124, 5.502], [-6.112, 7.124, 5.502], [2.038, 7.124, 5.502], [-4.076, 7.207, 7.546], [-0.001, 1.444, 7.546], [-0.001, 7.207, 7.546], [-2.04, 8.648, 7.472], [2.035, 2.885, 7.472], [-2.04, 2.885, 7.472], [-4.076, 10.085, 7.543], [-0.001, 4.322, 7.543], [-4.076, 4.322, 7.543], [-6.113, 4.322, 9.581], [2.038, 4.322, 9.581], [-2.038, 4.322, 9.581], [-4.075, 5.763, 9.581], [0.0, 0.0, 9.581], [0.0, 5.763, 9.581], [-2.038, 7.204, 9.581], [-6.113, 7.204, 9.581], [-2.038, 1.441, 9.581], [-4.035, 7.222, 11.553], [-0.13, 1.431, 11.664], [0.076, 7.181, 11.651], [-2.013, 8.603, 11.624], [2.036, 2.873, 11.626], [-2.06, 2.914, 11.618], [-3.955, 10.076, 11.658], [-0.035, 4.294, 11.55], [-4.147, 4.333, 11.644], [-6.069, 4.284, 14.214], [2.023, 4.499, 13.404], [-2.054, 4.343, 13.548], [-4.006, 5.834, 13.565], [4.077, 5.744, 13.621], [-0.067, 5.673, 13.566], [-2.016, 7.162, 13.547], [-6.103, 6.984, 13.376], [2.016, 7.187, 14.24], [-2.034, 9.996, 16.086], [-6.069, 12.978, 16.112], [-4.718, 9.039, 16.622], [-7.446, 16.751, 16.754], [-8.773, 11.975, 16.763], [-3.355, 13.913, 16.619], [-1.361, 12.38, 16.667], [-5.393, 15.354, 16.616], [-4.046, 11.482, 16.739], [-2.677, 7.608, 16.612], [-8.124, 14.371, 16.684], [-6.709, 10.572, 16.659], [-2.683, 11.974, 18.842], [-6.757, 14.853, 18.791], [-5.392, 10.98, 18.842], [0.039, 12.92, 18.784], [-9.468, 13.865, 18.794], [-4.036, 15.8, 18.783], [-0.679, 10.507, 18.781], [-4.742, 13.398, 18.731], [-3.331, 9.558, 18.731], [-6.074, 17.241, 18.824], [-7.393, 12.449, 18.782], [-2.0, 14.359, 18.785], [-2.0, 10.036, 20.921], [-6.075, 12.918, 20.921], [-4.716, 9.076, 20.921], [-7.433, 16.76, 20.921], [-8.792, 11.957, 20.921], [-3.358, 13.878, 20.921], [-1.32, 12.438, 20.921], [-5.396, 15.319, 20.921], [-4.037, 11.477, 20.921], [-2.679, 7.635, 20.921], [-8.112, 14.359, 20.921], [-6.754, 10.516, 20.921], [-2.679, 11.957, 23.026], [-6.754, 14.839, 23.026], [-5.396, 10.997, 23.026], [0.038, 12.918, 23.026], [-9.471, 13.878, 23.026], [-4.037, 15.8, 23.026], [-0.641, 10.516, 23.026], [-4.716, 13.398, 23.026], [-3.358, 9.556, 23.026], [-6.075, 17.24, 23.026], [-7.433, 12.438, 23.026], [-1.999, 14.359, 23.026]]}, "notes_on_the_results": {"warnings": ["The ceramic's highest atom, from which the height is taken, is one F that stands 0.60 Å higher than the top of the bare face. It needn't have risen alone."]}, "run_times": ["search of a film's placings with PET-MAD (93 atoms): 72 s on 16 vCPUs (AMD EPYC).", "r²SCAN+rVV10 relaxation of a slab, 5 runs (45 to 93 atoms): 32 to 303 s each on 16 vCPUs (AMD EPYC, Intel Xeon).", "r²SCAN+rVV10 levels of a slab (93 atoms): 63 s on 16 vCPUs (AMD EPYC)."]}